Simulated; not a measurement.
{"formula": "SrPd2As", "space_group": "Pnma", "property": "plasma frequency and Fermi velocity", "method": {"name": "r²SCAN", "program": "The DFT code and BoltzTraP2 26.3.1", "known_error": "In our tests on 28 metals, its plasma frequencies missed the measured ones by 13% in the median and were mostly too high, most of all in the magnets Fe and FeSn, at 1.7 and 2.6 times the measured."}, "notes": ["BoltzTraP2 interpolated the bands from 777 irreducible k-points. The sums over the Fermi surface are at 300 K, without spin–orbit coupling. The plasma frequency is Drude's, unscreened. All electrons are taken to have one mean free path λ, which isn't calculated. Correlations that make electrons heavier are left out."], "structure": {"cell": {"a": 7.777, "b": 7.014, "c": 5.867}, "sites": [["Sr", "4c", 0.0239, 0.25, 0.139], ["Pd", "8d", 0.1686, 0.0524, 0.5884], ["As", "4c", 0.3674, 0.25, 0.853]], "relaxed_in": "r²SCAN", "starting_structure": "a calculated one from the Alexandria database"}, "values": {"plasma_frequency_eV": 2.38, "rms_fermi_velocity_1e5_m_per_s": 3.08, "resistivity_times_mean_free_path_1e-16_ohm_m2": 29.5, "lowest_plasma_frequency_eV": 1.4, "highest_plasma_frequency_eV": 3.03, "resistivity_times_mean_free_path_along_best_axis_1e-16_ohm_m2": 20.4, "resistivity_times_mean_free_path_along_worst_axis_1e-16_ohm_m2": 65.1}, "ground_state": {"method": "r²SCAN", "program": "dft", "energy_above_hull_meV_per_atom": 62, "magnetic_order": "none"}, "notes_on_the_results": {"notes": ["The plasma frequency is 3.03 eV along b, 2.41 along a and 1.40 along c, with a root mean square of 2.38. On their own k-mesh, these sums have 0.45 states per eV and atom at the Fermi level.", "The resistivity times λ is 20.4 × 10⁻¹⁶ Ω m² along b, 27.0 along a and 65.1 along c, with a harmonic mean of 29.5."]}, "run_times": {"this_property": ["r²SCAN single point with band energies, 7 runs (16 atoms, 160 k-points): from 26 s (bands at 300 k-points) to 1.9 min (bands at 777 k-points) on 16 vCPUs (Intel Xeon), summing to 6.2 min.", "BoltzTraP2, band interpolation and Boltzmann transport, 4 runs (16 atoms, 7 bands): from 2 s (128 irreducible k-points) to 5 s (777 irreducible k-points) on 4 vCPUs (Intel Xeon), summing to 13 s.", "Together these used 1.7 vCPU-hours."]}}